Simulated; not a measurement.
{"formula": "Sb2Se3", "space_group": "Pnma", "property": "the optical frequencies, with the atoms that move in each", "method": {"name": "lattice dynamics at Γ, starting from the crystal as relaxed in LDA", "program": "our DFT code", "run_in": "LDA", "as_run": ["Our DFT code calculated the vibrations at Γ by perturbation theory in LDA, for the relaxed crystal."], "in_general": "The harmonic frequencies at the zone centre of the primitive cell are calculated in the ground state's own method and magnetic order, for a metal or an insulator. They leave out the longitudinal shift, anharmonicity and the rest of the zone, so they can't show that a crystal is stable. Against 15 or more crystals' measurements, r²SCAN's and HSE06's highest frequency was typically 2 or 3% off, more if soft. Our DFT code gives the force constants, or VASP the forces on displaced atoms, from which our own scripts take them. The scripts impose the crystal's symmetry and the acoustic sum rule, and find the modes."}, "notes": ["Our DFT code calculated the vibrations at Γ by perturbation theory in LDA, for the relaxed crystal."], "values": {"lowest_optical_vibration_at_Γ_in_cm⁻¹": 20, "highest_vibration_at_Γ_without_the_longitudinal_shift_in_cm⁻¹": 214}, "structure": {"cell": {"a": 11.533, "b": 3.955, "c": 11.222}, "sites": [["Sb", "4c", 0.0197, 0.25, 0.1714], ["Sb", "4c", 0.3474, 0.25, 0.9617], ["Se", "4c", 0.0552, 0.25, 0.6326], ["Se", "4c", 0.2167, 0.25, 0.3024], ["Se", "4c", 0.3706, 0.25, 0.5534]], "relaxed_in": "LDA", "starting_structure": "a measured one from the Crystallography Open Database"}, "notes_on_the_results": {"notes": ["Optical vibrations at Γ in cm⁻¹, each with the element that has the largest share of its kinetic energy: 20 (56% Sb), 29 (67% Sb), 40 (71% Sb), 44 (59% Sb), 45 (78% Sb), 46 (86% Sb), 48 (83% Sb), 55 (76% Sb), 56 (76% Sb), 58 (53% Sb), 59 (72% Sb), 60 (74% Sb), 61 (57% Sb), 61 (67% Sb), 67 (56% Se), 68 (55% Se), 76 (53% Sb), 78 (54% Sb), 84 (56% Sb), 92 (57% Se), 93 (52% Se), 93 (70% Se), 99 (59% Se), 100 (63% Se), 103 (59% Se), 110 (74% Se), 112 (92% Se), 118 (94% Se), 118 (63% Se), 123 (90% Se), 124 (91% Se), 128 (94% Se), 129 (96% Se), 131 (88% Se), 132 (81% Se), 134 (91% Se), 134 (87% Se), 142 (74% Se), 145 (73% Se), 145 (78% Se), 146 (82% Se), 151 (92% Se), 158 (91% Se), 164 (75% Se), 169 (72% Se), 174 (78% Se), 175 (50% Se), 175 (78% Se), 178 (59% Se), 178 (68% Se), 188 (57% Se), 194 (62% Se), 195 (64% Se), 199 (55% Se), 200 (56% Se), 207 (54% Se), 214 (59% Se). In a polar crystal these are the transverse frequencies.", "Each element's frequency in cm⁻¹, if one of its atoms moved in every primitive cell, all in step, with the other atoms held, as a root mean square over sites and directions: Sb 110 and Se 133. That leaves out the forces between an atom and its own copies, the nearest 4.0 Å away, so an atom that moved alone could be far faster. The root mean square of all the frequencies at Γ, with the three acoustic ones as zero, is 124 cm⁻¹."]}, "run_times": {"this_calculation": ["Our DFT code, LDA DFPT Γ-point phonons with their ground state, 2 runs (20 atoms): 12 min (84 k-points) and 67 min (288 k-points) on 16 vCPUs."]}}